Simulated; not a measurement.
{"formula": "La2Pt5Zn3", "space_group": "Ibam", "property": "relaxed structure and formation energy", "method": {"name": "r²SCAN", "program": "our DFT code", "known_error": "On alloys and other crystals with few anions or none in our tests, it missed measured formation enthalpies by 0.05 eV per atom and volumes by 1.5% on average. Its competing phases and elements may have used any of our builds. Put on one zero, their energies agreed within 0.13 meV per atom in nine of ten, but about one magnetic run in fifty ended in another state."}, "notes": ["A learned potential took the relaxation's first steps, and DFT finished it. No distortion of lower symmetry was looked for, except any that an order of spins or orbitals brings, so the crystal may be unstable against one.", "The values with spin–orbit coupling rest on a further run, with no atom moved. All the others leave it out. In our tests on six compounds, our DFT code and VASP differed by 0.01 eV per atom on average in the coupling's effect on the formation energy.", "The hull is built from a list of measured and predicted phases of these elements, in the same method. Most of those were relaxed by a learned potential and then loosely by DFT, which in a few left the potential's cell as it was.", "In our tests the cohesive energies of 22 transition metals missed by 0.4 eV per atom on average, and a compound carries its elements' errors in proportion.", "The states at the Fermi level are averaged over about 0.1 eV.", "A label such as Pt1 counts that element's sites, in the structure's order.", "The formation energy is relative to double hcp La, fcc Pt and hcp Zn.", "Our list of phases has no other structure of this formula, so none was compared."], "values": {"formation_energy_eV_per_atom": -0.894, "energy_above_hull_meV_per_atom": 71, "cohesive_energy_eV_per_atom": 4.96, "band_gap_eV": 0.0, "states_at_fermi_level_per_eV_per_atom": 0.28, "unenhanced_sommerfeld_coefficient_mJ_per_K2_per_mol_of_atoms": 0.67, "density_g_per_cm3": 12.5, "volume_Å3_per_atom": 19.26, "magnetic_order": "none", "formation_energy_with_spin_orbit_eV_per_atom": -0.86, "band_gap_with_spin_orbit_eV": 0.0, "states_at_fermi_level_with_spin_orbit_per_eV_per_atom": 0.29, "dimensions_of_bonding": 3, "is_polar": false, "nearest_neighbours_Å": {"Pt–Zn": 2.5, "La–Pt": 3.04}, "neighbours": {"La": "10 Pt at 3.04 to 3.50 Å and 4 Zn (2 at 3.23, 1 at 3.43 and 1 at 3.48 Å)", "Pt1": "4 Zn at 2.52 Å, 2 Pt at 2.89 Å and 4 La at 3.24 Å", "Pt2": "3 Zn (2 at 2.53 and 1 at 2.62 Å), 4 Pt (2 at 2.71 and 2 at 2.89 Å) and 4 La (2 at 3.42 and 2 at 3.50 Å)", "Pt3": "3 Zn (1 at 2.50 and 2 at 2.70 Å), 2 Pt at 2.71 Å and 4 La (1 at 3.04, 2 at 3.08 and 1 at 3.41 Å)", "Zn1": "6 Pt (2 at 2.62 and 4 at 2.70 Å) and 2 Zn at 2.89 Å", "Zn2": "5 Pt (1 at 2.50, 2 at 2.52 and 2 at 2.53 Å) and 4 La (2 at 3.23, 1 at 3.43 and 1 at 3.48 Å)"}, "lowest_mixture_of_other_formulas": [{"formula": "LaPt3Zn2", "space_group": "P6/mmm", "share_of_atoms": 0.686, "formation_energy_eV_per_atom": -0.927, "structure_is_by_analogy": true}, {"formula": "La6Pt13Zn4", "space_group": "Im-3m", "share_of_atoms": 0.164, "formation_energy_eV_per_atom": -1.074, "structure_is_by_analogy": true}, {"formula": "La2Pt3Zn2", "space_group": "Cmcm", "share_of_atoms": 0.15, "formation_energy_eV_per_atom": -1.018, "structure_is_from": "Alexandria"}], "energy_above_that_mixture_meV_per_atom": 71}, "structure": {"cell": {"a": 10.722, "b": 12.441, "c": 5.774}, "sites": [["La", "8j", 0.2284, 0.1251, 0], ["Pt", "4a", 0, 0, 0.25], ["Pt", "8g", 0, 0.2897, 0.25], ["Pt", "8j", 0.1754, 0.3956, 0], ["Zn", "4b", 0.5, 0, 0.25], ["Zn", "8j", 0.0958, 0.8557, 0]], "relaxed_in": "r²SCAN", "before_relaxation": {"source": "a calculated one from the Alexandria database", "space_group": "Ibam", "cell": {"a": 10.71, "b": 12.703, "c": 5.785}, "sites": [["La", "8j", 0.2285, 0.1256, 0], ["Pt", "4a", 0, 0, 0.25], ["Pt", "8g", 0, 0.2923, 0.25], ["Pt", "8j", 0.1779, 0.3976, 0], ["Zn", "4b", 0.5, 0, 0.25], ["Zn", "8j", 0.0927, 0.8538, 0]]}}, "notes_on_the_results": {"notes": ["No lower state came from starting with parallel spins.", "Its electrons could fill whole bands, but these overlap the next by at least 0.74 eV."]}, "run_times": {"relaxation_and_ground_state": ["The learned potential PET-MAD, first guess at the structure, which DFT may not use (20 atoms): 13 s on 4 vCPUs (AMD EPYC).", "Our DFT code, r²SCAN single point, 2 runs (20 atoms): 32 s (96 k-points, light settings) and 41 s (32 k-points, spin-polarised) on 4 vCPUs (Intel Xeon).", "Our DFT code, r²SCAN single point, 3 runs (20 atoms): from 19 s (96 k-points, spin-polarised, light settings) to 39 s (288 k-points) on 16 vCPUs (Intel Xeon), summing to 88 s.", "Our DFT code, r²SCAN relaxation (20 atoms, 135 k-points, 7 steps): 37 s on 16 vCPUs (Intel Xeon).", "Our DFT code, r²SCAN single point with band energies, 3 runs (20 atoms, 144 k-points): from 22 s (bands at 39 k-points) to 38 s (bands at 59 k-points) on 16 vCPUs, summing to 83 s.", "Our DFT code, r²SCAN single point with density of states (20 atoms, 45 k-points, 360-point k-mesh for the density of states): 18 s on 16 vCPUs (Intel Xeon).", "Our DFT code, r²SCAN+SOC single point with density of states (20 atoms, 45 k-points, 360-point k-mesh for the density of states): 71 s on 16 vCPUs (Intel Xeon).", "Together these used 85 vCPU-minutes."]}}